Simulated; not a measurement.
{"formula": "RbCeTe2", "space_group": "R-3m", "property": "phonon spectrum", "method": {"name": "harmonic phonons by finite displacements in r²SCAN+rVV10", "program": "The DFT code for the forces and phonopy 4.13 for the dynamical matrices, with our own scripts for the force constants, their interpolation and the sums", "known_error": "In our tests of r²SCAN on magnetic insulators, mostly with a U, the highest optical frequency at Γ, without any longitudinal shift, was typically 1% from the measured one and at worst 35% (17 crystals), and the entropy, which lacks the spins' part, up to 22% too low (4). Those tests had phonopy's usual interpolation, and not this one, which hasn't been tested against measurement. It's least sure for the softest sound waves, which it can make too stiff or too soft, and so for the displacements, above all in layers, chains or molecules."}, "notes": ["The force constants are from frozen waves at 6 distinct wavevectors, on a superlattice that is at least 9 Å across.", "Its magnetic state has less symmetry than its space group, as has any distortion that comes with it, which can split modes, and where it makes two kinds of one named point, the softer is listed.", "The LO–TO splitting is from Born charges and ε∞ found by perturbation theory with PBEsol+U, on the crystal as relaxed in PBEsol+U, with a U of 4 eV on Ce, so the longitudinal modes and the highest frequency are less sure than the rest.", "The optical frequencies at Γ are without the shift of the longitudinal modes.", "On a superlattice under 10 Å across the displacements may be off by 5% or more, since it has few of the long waves on which they rest.", "The sums over the modes are given whether or not the crystal survives to each temperature, and leave out anharmonicity, thermal expansion and the spins' part.", "An instability between the calculated wavevectors could be missed, as could a weak one to a uniform strain.", "The Debye temperature is that of a Debye spectrum with the same mean frequency, and can lie far from the usual one, which rests on the sound waves.", "Wavevectors q are in the reciprocal axes of the conventional cell.", "The values leave out spin–orbit coupling.", "The remaining notes are on the crystal's structure and ground state.", "r²SCAN leaves the 4f electron of trivalent Ce at the Fermi level, which can make an insulator a metal. A partly filled 4f shell has several states in r²SCAN, and a calculation can end in one that is up to 0.1 eV per atom above the lowest.", "r²SCAN+rVV10 can choose the wrong magnetic order, or give one to a crystal that really has none."], "caution": "The crystal's structure or ground state is in some doubt; see the notes after the results.", "structure": {"cell": {"a": 4.672, "c": 25.226}, "sites": [["Rb", "3a", 0, 0, 0], ["Ce", "3b", 0, 0, 0.5], ["Te", "6c", 0, 0, 0.236]], "relaxed_in": "r²SCAN+rVV10", "starting_structure": "a measured one from the Crystallography Open Database"}, "values": {"has_imaginary_modes": false, "highest_frequency_cm-1": 158, "optical_frequencies_at_gamma_cm-1": [68, 68, 88, 88, 96, 109, 110, 111, 145], "highest_longitudinal_frequency_at_gamma_cm-1": 158, "frequencies_at_zone_boundary_cm-1": {"q = (0, 0, 3/2)": [30, 30, 45, 55, 55, 78, 94, 94, 110, 110, 127, 158], "q = (0, 1/2, 1)": [43, 45, 66, 73, 81, 88, 92, 96, 110, 111, 114, 146], "q = (1/2, 0, 1/2)": [56, 56, 58, 73, 76, 79, 94, 100, 109, 111, 114, 145]}, "dispersion_cm-1": {"(ζ, 0, 0)": {"ζ = 0": [0, 0, 0, 68, 68, 88, 88, 96, 109, 111, 145, 157], "ζ = 3/8*": [53, 55, 57, 67, 75, 86, 92, 97, 110, 110, 117, 148], "ζ = 3/4*": [33, 40, 57, 69, 77, 84, 90, 102, 106, 112, 130, 144], "ζ = 9/8*": [30, 37, 45, 56, 64, 84, 92, 94, 110, 113, 135, 151], "ζ = 3/2": [43, 45, 66, 73, 81, 88, 92, 96, 110, 111, 114, 146]}, "(ζ, ζ, 0)": {"ζ = 0": [0, 0, 0, 68, 68, 88, 88, 96, 109, 111, 145, 157], "ζ = 1/6*": [39, 55, 64, 65, 71, 85, 88, 94, 106, 114, 128, 148], "ζ = 1/4*": [48, 61, 63, 73, 85, 86, 89, 90, 105, 115, 124, 137], "ζ = 1/3*": [54, 63, 64, 69, 84, 86, 91, 99, 100, 114, 128, 128], "ζ = 1/2": [43, 45, 66, 73, 81, 88, 92, 96, 110, 111, 114, 146]}, "(0, 0, ζ)": {"ζ = 0": [0, 0, 0, 68, 68, 88, 88, 109, 110, 111, 111, 158], "ζ = 3/8*": [10, 10, 14, 66, 66, 89, 89, 102, 110, 110, 117, 158], "ζ = 3/4*": [19, 19, 28, 62, 62, 91, 91, 92, 110, 110, 123, 158], "ζ = 9/8*": [26, 26, 40, 57, 57, 83, 93, 93, 110, 110, 126, 158], "ζ = 3/2": [30, 30, 45, 55, 55, 78, 94, 94, 110, 110, 127, 158]}}, "density_of_states": {"bin_width_cm-1": 10, "percent_of_modes": [0, 0, 1, 3, 7, 7, 14, 8, 11, 15, 8, 12, 4, 3, 6, 1]}, "mean_frequency_cm-1": 88, "mean_frequency_by_element_cm-1": {"Rb": 75, "Ce": 101, "Te": 88}, "debye_temperature_of_the_mean_frequency_K": 169, "widest_gap_cm-1": 0, "zero_point_energy_meV_per_atom": 16.4, "vibrational_free_energy_meV_per_atom": {"50 K": 15, "100 K": 6, "200 K": -26, "298 K": -70, "600 K": -251, "1000 K": -551}, "vibrational_entropy_J_per_K_mol_atoms": {"50 K": 9.4, "100 K": 22.4, "200 K": 38.4, "298 K": 48.1, "600 K": 65.4, "1000 K": 78.1}, "isochoric_heat_capacity_J_per_K_mol_atoms": {"50 K": 15.1, "100 K": 21.6, "200 K": 24.0, "298 K": 24.5, "600 K": 24.8, "1000 K": 24.9}, "isochoric_specific_heat_at_298_K_J_per_g_K": 0.204, "mean_on_site_force_constant_N_per_m": {"Rb": 30, "Ce": 95, "Te": 65}, "rms_displacement_along_one_axis_at_298_K_Å": {"Rb": 0.14, "Ce": 0.103, "Te": 0.109}, "rms_displacement_along_one_axis_at_0_K_Å": {"Rb": 0.053, "Ce": 0.038, "Te": 0.041}, "rms_displacement_by_axis_at_298_K_Å": {"Rb": {"c": 0.128, "perpendicular to c": 0.146}, "Ce": {"c": 0.116, "perpendicular to c": 0.095}, "Te": {"c": 0.112, "perpendicular to c": 0.108}}}, "ground_state": {"method": "r²SCAN+rVV10", "program": "dft", "energy_above_hull_meV_per_atom": 0, "magnetic_order": "antiferromagnetic"}, "notes_on_the_results": {"notes": ["For the interpolation, each force constant, apart from the dipoles' part, which is summed by Ewald's method, is shared among its pair's periodic images, with weights that fall as the seventh power of their distance, and the shares are then adjusted to meet Born and Huang's conditions of rotational invariance and zero stress. That leaves the modes at the superlattice's own wavevectors as they were calculated.", "The zone's boundary is listed only where a wave doubles the cell. The softest mode there has 59% of its kinetic energy on Te and 41% on Ce, and moves the atoms mostly perpendicular to c. Ce moves furthest.", "The spectrum has no gap wider than 6 cm⁻¹.", "The forces are those of its calculated antiferromagnetic order at 0 K.", "The dispersion's lines are in the reciprocal axes of the conventional cell, and run from Γ up to the wave that doubles the primitive cell. A point with * is interpolated, which is least sure for the lowest branches, and can make a real mode imaginary, or an imaginary one real. At ζ = 0 the longitudinal modes have their shift for that direction. On a superlattice under 10 Å across, a low mode with * can be off by half or more, as one was in our test of HfVGe. The moments make some equivalent directions unlike. Each line is only one of those, and its indices don't say which.", "The remaining notes are on the crystal's structure and ground state.", "Beside the open 4f shell of trivalent Ce, the gap in r²SCAN+rVV10 usually opens at the 4f levels, and one of this size was typically a third of HSE06's in our tests."]}, "run_times": {"this_property": ["r²SCAN+rVV10 single point, 42 runs (spin-polarised): from 2.3 min (8 atoms, 96 k-points) to 14 min (16 atoms, 48 k-points) on 16 vCPUs (AMD EPYC), summing to 5.4 h.", "PBEsol+U single point, 4 runs (8 atoms, spin-polarised): from 7 s (16 k-points, light settings) to 2.1 min (36 k-points) on 4 vCPUs (AMD EPYC), summing to 2.9 min.", "PBEsol+U search for the lowest filling of the orbitals, 2 runs (8 atoms, spin-polarised, light settings): 7 s (10 k-points) and 3.3 min (9 k-points) on 4 vCPUs (AMD EPYC).", "PBEsol+U relaxation (8 atoms, 36 k-points, spin-polarised, 5 steps): 56 s on 4 vCPUs (AMD EPYC).", "PBEsol+U relaxation (8 atoms, 128 k-points, spin-polarised, 3 steps): 37 s on 16 vCPUs (AMD EPYC).", "PBEsol+U single point with band energies, 2 runs (8 atoms, 128 k-points, spin-polarised): 19 s (bands at 32 k-points) and 23 s (bands at 85 k-points) on 16 vCPUs (AMD EPYC).", "PBEsol+U DFPT permittivity and Born charges with their ground state (8 atoms, 60 k-points, 120-point k-mesh for the field's response in a reduced basis, 504-point k-mesh for the sum of the electric susceptibility, spin-polarised): 4.0 min on 16 vCPUs (AMD EPYC).", "phonopy, phonon spectrum and thermal properties from given force constants (4 atoms): 1 s on 4 vCPUs (AMD EPYC).", "phonopy, phonon spectrum and thermal properties from given force constants (4 atoms): 2 s on 1 vCPU (Intel Xeon).", "phonopy, phonon density of states from given force constants (4 atoms): 1 s on 1 vCPU (Intel Xeon).", "phonopy, phonon dispersion from given force constants (4 atoms): 1 s on 1 vCPU (Intel Xeon).", "Together these used 89 vCPU-hours."]}}